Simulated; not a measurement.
{"material": "Pb(001) on CoSi₂(111) (fluorite structure)", "family": "metal films on silicides and a germanide", "design": {"metal": "Pb(001)", "substrate": "CoSi2(111)"}, "interface": "Pb(001) on CoSi₂(111) (fluorite structure)", "metal_structure": "fcc", "model": "A clean film on a clean face, at 0 K. It is strained to a common cell with at least six of its atoms to a layer, and never to a smaller one or a multiple of that, even where the two lattices match, so it usually meets the face at many different sites. The work of adhesion is the work to part them, or twice the metal's surface energy if that is less. The contact angle follows from it by the Young–Dupré equation.", "method": "r²SCAN+rVV10 with PAW at 450 eV, in the DFT code. The learned potential PET-MAD searched for the face's reconstruction and the film's placing, and DFT relaxed the lowest that it found, with the ceramic's lower half held and the film's outer layers rigid. There is no dipole correction. Each material's crystal and surface energy, and an insulator's band edges, were calculated once beforehand, and aren't among this design's timed runs.", "check_against_measurements": {"summary": "No measurement of wetting was found for these crystals, so the values are unchecked. On insulating oxides and halides, the same method's changes were 0.73 J/m² off, against 0.84 for predicting none.", "properties": {}}, "caution": "Some of these results are doubtful; see the notes after them.", "work_of_adhesion_J_per_m2": 0.93, "work_to_part_J_per_m2": 1.69, "work_to_part_before_sides_relax_J_per_m2": 2.1, "work_to_part_by_PET_MAD_J_per_m2": 1.07, "given_back_as_sides_relax_J_per_m2": {"film": 0.39, "ceramic": 0.02}, "contact_angle_degrees": 0, "metal_surface_energy_J_per_m2": 0.47, "ceramic_surface_energy_mean_of_both_faces_J_per_m2": 1.98, "first_layer_above_highest_ceramic_atom_angstrom": 2.13, "first_layer_to_nearest_ceramic_atom": {"Pb–Si": {"least_angstrom": 2.97, "mean_angstrom": 3.01, "film_atoms": 12, "film_atoms_near_the_least": 12, "near_means_within_angstrom": 0.35}, "Pb–Co": {"least_angstrom": 2.71, "mean_angstrom": 2.77, "film_atoms": 12, "film_atoms_near_the_least": 12, "near_means_within_angstrom": 0.35}}, "in_the_top_angstrom_of_a_cell_of_the_bare_face": "1 Si and 1 Co", "area_angstrom2": 146.4, "film_principal_strains": [0.0318, -0.0365], "angle_as_laid_between_film_shortest_in_plane_bond_and_face_shortest_repeat_degrees": 13.9, "k_mesh": [3, 2, 1], "crystals": ["CoSi₂ is indexed in Fm-3m, with a = 5.308 Å, as DFT relaxed it. It started from the Crystallography Open Database's entry 1008148, which PET-MAD relaxed first."], "registry": "Every atom of the first layer ends atop one Co of the ceramic, within 0.17 Å sideways.", "structure_relaxed_by_PET_MAD": {"cell_angstrom": [[-5.63, 9.751, 0.0], [-9.383, -9.751, 0.0], [0.0, 0.0, 28.725]], "elements": ["Si", "Si", "Si", "Si", "Si", "Si", "Si", "Si", "Si", "Si", "Si", "Si", "Co", "Co", "Co", "Co", "Co", "Co", "Co", "Co", "Co", "Co", "Co", "Co", "Si", "Si", "Si", "Si", "Si", "Si", "Si", "Si", "Si", "Si", "Si", "Si", "Si", "Si", "Si", "Si", "Si", "Si", "Si", "Si", "Si", "Si", "Si", "Si", "Co", "Co", "Co", "Co", "Co", "Co", "Co", "Co", "Co", "Co", "Co", "Co", "Si", "Si", "Si", "Si", "Si", "Si", "Si", "Si", "Si", "Si", "Si", "Si", "Si", "Si", "Si", "Si", "Si", "Si", "Si", "Si", "Si", "Si", "Si", "Si", "Co", "Co", "Co", "Co", "Co", "Co", "Co", "Co", "Co", "Co", "Co", "Co", "Si", "Si", "Si", "Si", "Si", "Si", "Si", "Si", "Si", "Si", "Si", "Si", "Pb", "Pb", "Pb", "Pb", "Pb", "Pb", "Pb", "Pb", "Pb", "Pb", "Pb", "Pb", "Pb", "Pb", "Pb", "Pb", "Pb", "Pb", "Pb", "Pb", "Pb", "Pb", "Pb", "Pb", "Pb", "Pb", "Pb", "Pb", "Pb", "Pb", "Pb", "Pb", "Pb", "Pb", "Pb", "Pb", "Pb", "Pb", "Pb", "Pb", "Pb", "Pb", "Pb", "Pb", "Pb", "Pb", "Pb", "Pb"], "positions_angstrom": [[-7.501, 2.173, 5.5], [-5.625, 5.423, 5.5], [-13.131, -1.078, 5.5], [-5.625, -1.078, 5.5], [-3.748, 2.173, 5.5], [-11.255, -4.328, 5.5], [-9.378, -1.078, 5.5], [-9.378, 5.423, 5.5], [-1.872, -1.078, 5.5], [-9.378, -7.578, 5.5], [-7.501, -4.328, 5.5], [-11.255, 2.173, 5.5], [-9.376, 1.09, 6.154], [-7.499, 4.341, 6.154], [-5.623, 7.591, 6.154], [-7.499, -2.16, 6.154], [-5.623, 1.09, 6.154], [-3.746, 4.341, 6.154], [-11.252, -2.16, 6.154], [-5.623, -5.41, 6.154], [-3.746, -2.16, 6.154], [-1.869, 1.09, 6.154], [-9.376, -5.41, 6.154], [-13.129, 1.09, 6.154], [-11.252, 0.007, 6.939], [-9.375, 3.257, 6.939], [-7.498, 6.508, 6.939], [-9.375, -3.243, 6.939], [-7.498, 0.007, 6.939], [-5.622, 3.257, 6.939], [-13.128, -3.243, 6.939], [-7.498, -6.494, 6.939], [-5.622, -3.243, 6.939], [-3.745, 0.007, 6.939], [-11.252, -6.494, 6.939], [-15.005, 0.007, 6.939], [-9.383, 1.084, 8.44], [-7.506, 4.334, 8.44], [-5.63, 7.584, 8.44], [-7.506, -2.167, 8.44], [-5.63, 1.084, 8.44], [-3.753, 4.334, 8.44], [-11.259, -2.167, 8.44], [-5.63, -5.417, 8.44], [-3.753, -2.167, 8.44], [-1.876, 1.084, 8.44], [-9.383, -5.417, 8.44], [-13.136, 1.084, 8.44], [-11.259, -0.0, 9.237], [-9.383, 3.25, 9.237], [-7.506, 6.501, 9.237], [-9.383, -3.25, 9.237], [-7.506, -0.0, 9.237], [-5.63, 3.25, 9.237], [-3.753, 6.501, 9.237], [-7.506, -6.501, 9.237], [-5.63, -3.25, 9.237], [-3.753, 0.0, 9.237], [-1.877, 3.25, 9.237], [0.0, 0.0, 9.237], [-7.503, 2.168, 10.015], [-5.628, 5.419, 10.022], [-13.135, -1.083, 10.018], [-5.628, -1.082, 10.011], [-3.752, 2.169, 10.019], [-11.258, -4.333, 10.018], [-9.38, -1.084, 10.014], [-9.38, 5.418, 10.011], [-1.876, -1.082, 10.017], [-9.383, -7.584, 10.011], [-7.505, -4.334, 10.006], [-11.257, 2.166, 10.008], [-11.254, -0.01, 11.522], [-9.374, 3.247, 11.519], [-7.502, 6.502, 11.527], [-9.382, -3.256, 11.522], [-7.502, -0.002, 11.524], [-5.626, 3.254, 11.529], [-3.75, 6.499, 11.53], [-7.505, -6.51, 11.516], [-5.625, -3.251, 11.517], [-3.751, 0.003, 11.525], [-1.878, 3.249, 11.526], [-5.629, 9.744, 11.525], [-7.506, 2.167, 12.335], [-5.629, 5.418, 12.352], [-13.135, -1.089, 12.344], [-5.627, -1.086, 12.324], [-3.753, 2.167, 12.342], [-11.256, -4.339, 12.343], [-9.38, -1.094, 12.334], [-9.381, 5.414, 12.329], [-1.876, -1.084, 12.339], [-9.384, -7.59, 12.327], [-7.504, -4.341, 12.316], [-11.254, 2.158, 12.321], [-9.381, 1.077, 12.943], [-7.509, 4.338, 12.952], [-5.631, 7.588, 12.962], [-7.497, -2.18, 12.946], [-5.629, 1.089, 12.96], [-3.75, 4.344, 12.964], [-11.254, -2.17, 12.955], [-5.627, -5.433, 12.924], [-3.757, -2.166, 12.951], [-1.874, 1.083, 12.956], [-9.375, -5.427, 12.946], [-13.134, 1.074, 12.941], [-9.493, 5.45, 15.092], [-7.504, 2.188, 15.127], [-11.337, 8.736, 15.082], [-13.066, 5.314, 15.064], [-11.302, 2.087, 15.098], [-14.875, 8.709, 15.111], [-14.96, 2.128, 15.104], [-13.103, -1.133, 15.17], [-16.806, 5.41, 15.149], [-7.602, 8.684, 15.132], [-15.063, -4.298, 15.189], [-18.767, 2.24, 15.136], [-10.954, 7.852, 18.223], [-8.319, 5.613, 18.165], [-5.726, 3.034, 18.106], [-13.614, 5.732, 18.238], [-10.698, 3.2, 18.194], [-8.305, 0.793, 18.211], [-15.83, 3.174, 18.18], [-13.156, 0.821, 18.176], [-10.558, -1.776, 18.108], [-18.134, 0.68, 18.149], [-15.358, -1.724, 18.112], [-12.926, -4.169, 18.127], [-10.964, 5.597, 20.748], [-8.306, 3.159, 20.748], [-11.277, 10.473, 20.748], [-13.31, 3.159, 20.748], [-10.651, 0.722, 20.748], [-13.622, 8.035, 20.748], [-15.655, 0.722, 20.748], [-12.997, -1.716, 20.748], [-15.968, 5.597, 20.748], [-8.618, 8.035, 20.748], [-15.343, -4.154, 20.748], [-18.314, 3.159, 20.748], [-11.12, 8.035, 23.225], [-8.462, 5.597, 23.225], [-5.803, 3.159, 23.225], [-13.466, 5.597, 23.225], [-10.808, 3.159, 23.225], [-8.149, 0.722, 23.225], [-15.812, 3.159, 23.225], [-13.153, 0.722, 23.225], [-10.495, -1.716, 23.225], [-18.158, 0.722, 23.225], [-15.499, -1.716, 23.225], [-12.84, -4.154, 23.225]]}, "structure_relaxed_by_DFT": {"cell_angstrom": [[-5.63, 9.751, 0.0], [-9.383, -9.751, 0.0], [0.0, 0.0, 28.725]], "elements": ["Si", "Si", "Si", "Si", "Si", "Si", "Si", "Si", "Si", "Si", "Si", "Si", "Co", "Co", "Co", "Co", "Co", "Co", "Co", "Co", "Co", "Co", "Co", "Co", "Si", "Si", "Si", "Si", "Si", "Si", "Si", "Si", "Si", "Si", "Si", "Si", "Si", "Si", "Si", "Si", "Si", "Si", "Si", "Si", "Si", "Si", "Si", "Si", "Co", "Co", "Co", "Co", "Co", "Co", "Co", "Co", "Co", "Co", "Co", "Co", "Si", "Si", "Si", "Si", "Si", "Si", "Si", "Si", "Si", "Si", "Si", "Si", "Si", "Si", "Si", "Si", "Si", "Si", "Si", "Si", "Si", "Si", "Si", "Si", "Co", "Co", "Co", "Co", "Co", "Co", "Co", "Co", "Co", "Co", "Co", "Co", "Si", "Si", "Si", "Si", "Si", "Si", "Si", "Si", "Si", "Si", "Si", "Si", "Pb", "Pb", "Pb", "Pb", "Pb", "Pb", "Pb", "Pb", "Pb", "Pb", "Pb", "Pb", "Pb", "Pb", "Pb", "Pb", "Pb", "Pb", "Pb", "Pb", "Pb", "Pb", "Pb", "Pb", "Pb", "Pb", "Pb", "Pb", "Pb", "Pb", "Pb", "Pb", "Pb", "Pb", "Pb", "Pb", "Pb", "Pb", "Pb", "Pb", "Pb", "Pb", "Pb", "Pb", "Pb", "Pb", "Pb", "Pb"], "positions_angstrom": [[-7.501, 2.173, 5.5], [-5.625, 5.423, 5.5], [-13.131, -1.078, 5.5], [-5.625, -1.078, 5.5], [-3.748, 2.173, 5.5], [-11.255, -4.328, 5.5], [-9.378, -1.078, 5.5], [-9.378, 5.423, 5.5], [-1.872, -1.078, 5.5], [-9.378, -7.578, 5.5], [-7.501, -4.328, 5.5], [-11.255, 2.173, 5.5], [-9.376, 1.09, 6.154], [-7.499, 4.341, 6.154], [-5.623, 7.591, 6.154], [-7.499, -2.16, 6.154], [-5.623, 1.09, 6.154], [-3.746, 4.341, 6.154], [-11.252, -2.16, 6.154], [-5.623, -5.41, 6.154], [-3.746, -2.16, 6.154], [-1.869, 1.09, 6.154], [-9.376, -5.41, 6.154], [-13.129, 1.09, 6.154], [-11.252, 0.007, 6.939], [-9.375, 3.257, 6.939], [-7.498, 6.508, 6.939], [-9.375, -3.243, 6.939], [-7.498, 0.007, 6.939], [-5.622, 3.257, 6.939], [-13.128, -3.243, 6.939], [-7.498, -6.494, 6.939], [-5.622, -3.243, 6.939], [-3.745, 0.007, 6.939], [-11.252, -6.494, 6.939], [-15.005, 0.007, 6.939], [-9.383, 1.084, 8.44], [-7.506, 4.334, 8.44], [-5.63, 7.584, 8.44], [-7.506, -2.167, 8.44], [-5.63, 1.084, 8.44], [-3.753, 4.334, 8.44], [-11.259, -2.167, 8.44], [-5.63, -5.417, 8.44], [-3.753, -2.167, 8.44], [-1.876, 1.084, 8.44], [-9.383, -5.417, 8.44], [-13.136, 1.084, 8.44], [-11.259, 0.0, 9.237], [-9.383, 3.25, 9.237], [-7.506, 6.501, 9.237], [-9.383, -3.25, 9.237], [-7.506, 0.0, 9.237], [-5.63, 3.25, 9.237], [-3.753, 6.501, 9.237], [-7.506, -6.501, 9.237], [-5.63, -3.25, 9.237], [-3.753, 0.0, 9.237], [-1.877, 3.25, 9.237], [0.0, 0.0, 9.237], [-7.504, 2.167, 10.022], [-5.631, 5.419, 10.035], [-13.137, -1.084, 10.031], [-5.63, -1.082, 10.021], [-3.756, 2.168, 10.023], [-11.261, -4.333, 10.029], [-9.381, -1.083, 10.023], [-9.382, 5.419, 10.023], [-1.88, -1.083, 10.031], [-9.386, -7.585, 10.017], [-7.506, -4.334, 10.016], [-11.259, 2.166, 10.016], [-11.262, -0.008, 11.505], [-9.379, 3.252, 11.503], [-7.507, 6.508, 11.51], [-9.391, -3.25, 11.505], [-7.506, 0.002, 11.505], [-5.632, 3.261, 11.509], [-3.76, 6.504, 11.512], [-7.513, -6.506, 11.498], [-5.63, -3.248, 11.502], [-3.756, 0.004, 11.507], [-1.887, 3.255, 11.506], [-5.638, 9.743, 11.506], [-7.51, 2.172, 12.338], [-5.634, 5.427, 12.364], [-13.14, -1.083, 12.359], [-5.63, -1.081, 12.337], [-3.757, 2.174, 12.335], [-11.263, -4.331, 12.352], [-9.386, -1.086, 12.342], [-9.384, 5.419, 12.341], [-1.879, -1.081, 12.354], [-9.387, -7.585, 12.327], [-7.511, -4.338, 12.328], [-11.261, 2.164, 12.328], [-9.382, 1.085, 12.931], [-7.512, 4.343, 12.95], [-5.635, 7.592, 12.98], [-7.502, -2.176, 12.935], [-5.629, 1.099, 12.948], [-3.755, 4.35, 12.965], [-11.257, -2.171, 12.96], [-5.629, -5.434, 12.912], [-3.758, -2.161, 12.953], [-1.883, 1.085, 12.945], [-9.386, -5.425, 12.932], [-13.141, 1.073, 12.924], [-9.54, 5.478, 15.088], [-7.502, 2.277, 15.109], [-11.337, 8.778, 15.071], [-13.048, 5.376, 15.039], [-11.294, 2.059, 15.081], [-14.901, 8.733, 15.091], [-15.006, 2.12, 15.075], [-13.065, -1.154, 15.166], [-16.811, 5.398, 15.147], [-7.611, 8.746, 15.136], [-15.076, -4.321, 15.173], [-18.751, 2.286, 15.114], [-10.965, 7.911, 18.133], [-8.442, 5.633, 18.093], [-5.695, 3.06, 18.041], [-13.585, 5.721, 18.119], [-10.743, 3.161, 18.073], [-8.296, 0.84, 18.014], [-15.747, 3.119, 18.076], [-13.29, 0.836, 18.047], [-10.436, -1.79, 18.042], [-18.267, 0.808, 18.068], [-15.342, -1.819, 17.997], [-12.948, -4.073, 18.051], [-10.959, 5.593, 20.576], [-8.3, 3.155, 20.576], [-11.272, 10.468, 20.576], [-13.304, 3.155, 20.576], [-10.646, 0.717, 20.576], [-13.617, 8.03, 20.576], [-15.65, 0.717, 20.576], [-12.992, -1.721, 20.576], [-15.963, 5.593, 20.576], [-8.613, 8.03, 20.576], [-15.337, -4.158, 20.576], [-18.309, 3.155, 20.576], [-11.115, 8.03, 23.053], [-8.457, 5.593, 23.053], [-5.798, 3.155, 23.053], [-13.461, 5.593, 23.053], [-10.802, 3.155, 23.053], [-8.144, 0.717, 23.053], [-15.807, 3.155, 23.053], [-13.148, 0.717, 23.053], [-10.49, -1.721, 23.053], [-18.152, 0.717, 23.053], [-15.494, -1.721, 23.053], [-12.835, -4.158, 23.053]]}, "work_of_adhesion_is_capped": "The calculated work to part is larger than the metal's own work of cohesion, so the work of adhesion is the latter. The work to part is the interface's, and a margin of under about 0.1 J/m² doesn't settle which would break first.", "notes_on_the_results": {"warnings": ["The first layer's atoms have moved sideways against one another by 1.3 Å in rms, so that layer has turned or rearranged under the rest of the film, and the results are for that structure. In PET-MAD this placing takes 1.07 J/m² to part, against a median of 1.07 for all 16.", "Relaxed from where they part, the two sides would give 1.76 J/m². The work to part is less, since a side lies lower when it's relaxed as it was first made."]}, "run_times": ["search of a film's placings with PET-MAD (156 atoms): 162 s on 16 vCPUs (AMD EPYC).", "r²SCAN+rVV10 relaxation of a slab, 6 runs (48 to 156 atoms): 50 to 1,412 s each on 16 vCPUs (AMD EPYC, Intel Xeon)."]}